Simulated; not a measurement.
{"formula": "TlSbO2", "space_group": "C2/c", "property": "band gap", "method": {"name": "HSE06, without phonons or spin–orbit coupling, but for the values that name the coupling", "program": "dft", "known_error": "In our tests on 31 oxides and halides of Zn, Cd, Ga, In, Ge, Sn or Sb, HSE06's gap was nearly always narrower than the measured one, by 0.55 eV on average."}, "notes": ["HSE06's band edges were sought on its k-mesh, at points where the ground state's bands lie at or near their edges, and where its own levels pointed to a narrower gap. So a place that symmetry doesn't fix is usually taken from those bands, and is only rough.", "The change that spin–orbit coupling makes to the gap is from HSE06 made self-consistent with it.", "Coordinates of k are in the reciprocal axes of the conventional cell."], "structure": {"cell": {"a": 7.326, "b": 10.269, "c": 5.414, "beta": 128.6}, "sites": [["Tl", "4e", 0, 0.1462, 0.25], ["Sb", "4e", 0, 0.5888, 0.25], ["O", "8f", 0.2154, 0.4796, 0.2247]], "relaxed_in": "r²SCAN+rVV10", "starting_structure": "a calculated one, made by putting other elements into a structure from the Materials Project or the Crystallography Open Database and relaxing it with the learned potential PET-OMat"}, "values": {"band_gap_eV": 1.79, "gap_type": "indirect", "valence_top_at": "Γ", "conduction_bottom_at": "zone-boundary point k = (0, 1, 0)", "least_direct_gap_eV": 2.91, "least_direct_gap_at": "near k = (0, 0.67, 0)", "band_gap_with_spin_orbit_eV": 1.73, "least_direct_gap_with_spin_orbit_eV": 2.86}, "ground_state": {"method": "r²SCAN+rVV10", "program": "dft", "energy_above_hull_meV_per_atom": 10, "band_gap_eV": 1.34, "band_gap_with_spin_orbit_eV": 1.29, "magnetic_order": "none"}, "notes_on_the_results": {"notes": ["The remaining notes are on the crystal's structure and ground state.", "The crystal lies 10 meV per atom above another structure of this formula, one from our own calculations in space group Pbcm."]}, "run_times": {"this_property": ["HSE06 single point with band energies, 2 runs (8 atoms): 14 s (90 k-points, bands at 1 k-point) and 15 s (3×3×3 k-mesh, bands at 2 k-points) on 16 vCPUs.", "HSE06+SOC single point with band energies (8 atoms, 3×3×3 k-mesh, bands at 2 k-points): 62 s on 16 vCPUs (Intel Xeon).", "Together these used 24 vCPU-minutes."]}}